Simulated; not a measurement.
{"formula": "Be2Si2As3P", "space_group": "C2", "property": "point defect", "of": {"defect": "Nb on Si's site"}, "method": {"name": "r²SCAN supercell at one k-point, searched from several starting structures in PBEsol, corrected for its size, and set against HSE06's band edges", "program": "VASP 6.6.1, with our DFT code for the band edges and the permittivity, and pydefect 0.10.1 for the correction", "known_error": "Twenty donors' levels were 0.15 eV from measured ones on average, but the seven deeper than 0.1 eV were 0.4 off and the worst 1.4; formation energies were 0.5 eV off for Schottky and Frenkel pairs, nearly all in halides, and a like calculation of neutral oxygen vacancies was 0.8 eV off."}, "notes": ["Charges from +1 to −3 were calculated, in a supercell of 48 atoms whose images lie 9.9 Å apart. There, at one mean-value k-point, away from Γ, VASP relaxed 22 defect structures with PBEsol, and then, with r²SCAN, the best at each charge that the defect held. A relaxation stops, often at its first step in the second functional, once it is predicted to gain under 4 meV more in the first or 8 meV in the second, and that gain is counted. One that runs out of steps may have up to 50 meV left. The size correction (after Kumagai and Oba) uses a static permittivity of 10.3 to 10.7 by axis.", "Where Nb has a partly filled d or f shell, its levels are less sure, since r²SCAN misplaces such a shell.", "The remaining notes are on the crystal's structure and ground state.", "The gap in r²SCAN is typically 20 to 30% too narrow, by our tests."], "caution": "Some of these results are doubtful; see the notes after them.", "values": {"host_band_gap_eV": 1.6, "stable_charges": [1, 0, -1], "transition_levels": [{"charges": "+1/0", "above_valence_band_eV": 0.47, "below_conduction_band_eV": 1.13}, {"charges": "0/-1", "above_valence_band_eV": 1.24, "below_conduction_band_eV": 0.36}], "formation_energy_with_fermi_level_at_valence_band_top_eV": {"+1": 2.08, "0": 2.56, "-1": 3.8, "-2": 6.2}, "formation_energy_with_fermi_level_in_mid_gap_eV": 2.56, "growth_for_these_energies": {"favours_the_defect": "most", "chemical_potentials_from_elements_at_0_K_eV": {"Nb": -1.62, "Si": -0.47}, "in_equilibrium_with": ["solid BeSiAs₂ from the Materials Project", "solid BeSiP₂ from the Materials Project", "solid BeAs₂ (structure by analogy)", "solid Be₃P₂ (structure by analogy)", "solid NbP from the Materials Project"]}, "unpaired_electrons": {"+1": 0, "0": 1, "-1": 2}, "capture_of_a_carrier": {"charge_before": 1, "captures": "electron", "zero_phonon_line_eV": 1.13, "relaxation_energy_eV": 0.08, "mean_phonon_energy_meV": null, "huang_rhys_factor": null, "classical_barrier_to_nonradiative_capture_eV": null, "emission_peak_if_radiative_eV": 1.04, "emission_width_at_300_K_eV": 0.16}}, "structure": {"cell": {"a": 11.766, "b": 5.283, "c": 5.275, "beta": 116.52}, "sites": [["Be", "4c", 0.1219, 0, 0.8638], ["Si", "4c", 0.1232, 0.5138, 0.379], ["As", "2a", 0, 0.2419, 0], ["As", "4c", 0.25, 0.2577, 0.7682], ["P", "2b", 0, 0.7697, 0.5]], "relaxed_in": "r²SCAN", "starting_structure": "a calculated one from the Open Quantum Materials Database"}, "ground_state": {"method": "r²SCAN", "program": "our DFT code", "energy_above_hull_meV_per_atom": 4, "magnetic_order": "none"}, "notes_on_the_results": {"notes": ["Aligned by the mean electrostatic potential, HSE06's valence-band top lies 0.26 eV below r²SCAN's, and its conduction-band bottom 0.09 eV above r²SCAN's, whose gap is 1.25 eV with the supercell's settings. Unless it is said below, a deep level stays put while those edges move, so its depth changes by that edge's shift.", "At a charge of +1, it has 1 P at 2.41 Å and 3 As at 2.48 Å, where Si had 1 P at 2.27 Å and 3 As at 2.35 Å. At a charge of 0, with one unpaired electron and 82% of the atoms' spin on one Nb, it has 1 P at 2.41 Å and 3 As at 2.48 Å, where Si had 1 P at 2.27 Å and 3 As at 2.35 Å. At a charge of −1, with two unpaired electrons and 84% of the atoms' spin on one Nb, it has 1 P at 2.43 Å and 3 As at 2.51 Å, where Si had 1 P at 2.27 Å and 3 As at 2.35 Å.", "These energies put the crystal 4 meV per atom above its competing phases of other formulas, which is within the functional's error, so it is taken as level with them, which narrows the chemical potentials' range or fixes them.", "At a charge of +1 the defect can capture an electron from the conduction-band bottom, which frees 1.13 eV. The atoms then move, by 1.0 amu^½ Å in mass-weighted distance, and give 0.08 eV to phonons, so the emission peaks at 1.04 eV. They relax too little within the cell for the phonons' energy to be told from noise, but by a classical estimate the band is 0.16 eV wide at half its height at 300 K. As it came, that energy is 46 meV, for a Huang–Rhys factor of 1.9, which is only for information. The two states' parabolas cross 3.2 eV up, which is the classical barrier to capture without light. Any error in HSE06's gap passes into these energies. With so little relaxation the barrier can't be told from noise either. In our tests in GaN, this method's emission peaks were 0.15 to 0.9 eV too low.", "With the Fermi level at the valence-band top, the formation energy is 9.11 eV at a charge of −3. By these runs that charge is never stable, and in a larger cell the defect may not keep it.", "At a charge of −2, where it isn't stable, the last carriers may be the band's own, which only so small a cell holds near the defect. Each charge's spin was chosen at a k-point that splits degenerate levels, and in PBEsol unless another came close there, so a higher one may be the true one. Only the nearest neighbours are listed, so longer bonds may be left out."]}, "run_times": {"this_property": ["Our DFT code, r²SCAN single point (8 atoms, 60 k-points): 9 s on 4 vCPUs (AMD EPYC).", "Our DFT code, HSE06 single point with band energies, 2 runs (8 atoms, 5×5×5 k-mesh, bands at 1 k-point): 63 to 67 s each on 16 vCPUs (AMD EPYC).", "Our DFT code, r²SCAN single point with band energies (8 atoms, 128 k-points, bands at 4 k-points): 13 s on 4 vCPUs (AMD EPYC).", "Our DFT code, r²SCAN DFPT Γ-point phonons, permittivity and Born charges with their ground state (8 atoms, 147 k-points, 9×9×9 k-mesh for the density and further k-points of its own for the field's response): 96 s on 16 vCPUs (AMD EPYC).", "pydefect, finite-size charge corrections, 26 runs: 2 to 4 s each on 4 vCPUs, summing to 61 s.", "Its runs, timed or not, include those on the perfect crystal, and any on an element, but not those behind its hull of competing phases."]}}